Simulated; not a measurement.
{"material": "amorphous Si₆₀B₃₄P₆ oxide", "family": "silicate glasses and oxynitrides", "design": {"base": "Si", "second": "B", "second_percent": 34, "third": "P", "third_percent": 6, "fourth": null, "fourth_percent": 0, "nitrogen": 0}, "nominal_atomic_percent": {"B": 11.89, "O": 65.03, "P": 2.1, "Si": 20.98}, "method": "One cell of this glass, which learned potentials quenched from the melt and DFT then relaxed. One cell's values scatter about the glass's. Springs kept the hot anions from pairing. So fast a quench leaves more disorder than a real glass has, and the composition may really crystallise or unmix. VASP then calculated the cells in r²SCAN+rVV10 at one k-point, without spin. A cell counts as relaxed if no force is over 0.15 eV/Å. A learned potential proposes how the ions follow a strain or a field, and directions in which it slides are pinned. That can leave one cell's modulus a fifth too high. The moduli are Voigt's averages, an upper bound. Neighbours are counted within 1.32 times the cation's usual distance to its three nearest anions, and their means are over the cations. The mean bond length averages each kind of bond's median. The formation energy is from the elements' crystals and molecules, whose runs had their own cutoff and k-meshes, with no correction. The electrons' responses are plain r²SCAN's. The spectrum is of independent electrons on a finer mesh, with the empty bands raised by HSE06's shift. Tauc's line is fitted where α is 30,000 to 200,000 per cm, and no gap is given where it ends well below the cells' lowest transitions. The index is at 633 nm, from ε∞ in a finite field, with that spectrum's dispersion.", "check_against_measurements": {"summary": "Against measurements on dense films and bulk glasses of oxides and oxynitrides, this method's mean error, and its root-mean-square error in a change, were: density 1% low and 5% (45 cases); Young's modulus 18% low and 21% (29 cases); index 1% high and 3% (34 cases); dielectric constant κ 3% low and 37% (76 cases); Tauc gap 13% low and 23% (31 cases, and 1 with no value). Over amorphous materials of all sorts, they were 1% high and 2% for 50 bond lengths, and 1% high and 13% for 53 coordination numbers. No formation energy or thermal conductivity was compared.", "properties": {"density": {"bar": "met", "least_change_taken_as_resolved": "12%"}, "Young's modulus": {"bar": "missed, with an error in a change of 21% (23% among films), against a bar of 11% and 64% for predicting no change", "least_change_taken_as_resolved": "26%"}, "refractive index": {"bar": "missed, with an error in a change of 4.1% among films, against a bar of 3.5% and 19% for predicting no change", "least_change_taken_as_resolved": "7%"}, "dielectric constant κ": {"bar": "missed, with an error in a change of 37% (45% among films), against a bar of 15% and 90% for predicting no change", "least_change_taken_as_resolved": "45%"}, "Tauc gap": {"bar": "missed, with an error in a change of 23%, against a bar of 9% and 39% for predicting no change", "least_change_taken_as_resolved": "26%"}, "mean bond length": {"bar": "missed, with an error in a change of 2.7% among films, against a bar of 2% and 22% for predicting no change", "least_change_taken_as_resolved": "4%"}, "mean coordination number": {"bar": "missed, with an error in a change of 13% (15% among films), against a bar of 10% and 69% for predicting no change", "least_change_taken_as_resolved": "17%"}}}, "atoms_in_the_cell": {"B": 12, "O": 65, "P": 2, "Si": 21}, "density_g_per_cm3": 2.163, "youngs_modulus_gpa": 44.727, "mean_coordination": 3.686, "mean_bond_length_angstrom": 1.542, "formation_energy_ev_per_atom": -2.804, "static_dielectric_constant": 3.802, "refractive_index": 1.473, "tauc_gap_ev": 8.013, "bulk_modulus_gpa": 27.85, "shear_modulus_gpa": 18.147, "electronic_dielectric_constant": 2.148, "hse06_gap_between_levels_at_gamma_ev": 6.843, "failures": [], "structure_from_the_learned_potential": {"cubic_cell_side_angstrom": 11.187, "positions_angstrom": {"B": [[4.153, 3.285, 0.458], [2.469, 10.563, 3.577], [3.445, 7.681, 0.674], [10.95, 6.229, 7.502], [4.984, 1.008, 10.796], [3.408, 1.806, 6.321], [4.927, 8.877, 8.205], [2.41, 4.39, 2.031], [10.799, 8.705, 2.285], [2.947, 5.486, 4.217], [5.578, 7.025, 0.09], [6.383, 4.774, 0.23]], "O": [[8.958, 7.372, 4.285], [5.774, 1.616, 3.09], [8.884, 1.351, 7.121], [6.046, 8.16, 0.703], [0.825, 7.656, 10.455], [10.116, 0.193, 5.094], [4.364, 2.774, 6.42], [8.385, 8.333, 8.972], [4.248, 6.825, 11.139], [7.053, 4.011, 3.357], [10.219, 6.76, 6.48], [4.387, 11.066, 10.298], [9.58, 4.812, 2.499], [3.436, 9.009, 0.41], [7.408, 8.763, 2.894], [0.206, 9.376, 1.152], [9.014, 1.074, 0.224], [1.501, 5.196, 9.773], [1.184, 3.155, 8.095], [10.969, 3.139, 5.936], [2.756, 7.17, 1.704], [7.707, 7.78, 6.548], [0.986, 5.672, 7.238], [3.358, 4.649, 7.979], [10.639, 5.523, 0.181], [2.751, 9.242, 3.365], [0.494, 7.775, 2.916], [7.434, 5.867, 8.265], [9.542, 7.833, 1.865], [2.514, 6.768, 4.217], [2.11, 2.156, 6.027], [7.529, 4.291, 0.824], [10.641, 0.903, 2.504], [7.27, 3.318, 7.408], [6.329, 0.826, 7.077], [1.714, 10.154, 10.192], [7.438, 2.081, 5.058], [8.105, 5.316, 5.802], [5.232, 4.078, 0.232], [1.255, 10.99, 3.99], [5.574, 5.107, 6.573], [0.273, 0.999, 7.253], [5.231, 9.623, 7.111], [5.451, 10.313, 2.224], [5.601, 10.818, 4.822], [10.496, 6.287, 8.8], [8.349, 1.997, 2.54], [5.813, 7.899, 8.565], [6.353, 1.128, 10.84], [10.241, 9.623, 3.228], [8.092, 10.889, 9.396], [2.979, 3.745, 0.978], [3.175, 4.716, 3.108], [6.469, 6.054, 10.948], [1.058, 4.627, 2.082], [3.743, 0.505, 6.471], [3.459, 0.326, 3.43], [10.454, 2.981, 0.994], [4.143, 1.984, 0.041], [3.766, 9.042, 8.9], [7.556, 6.389, 2.478], [10.373, 9.683, 9.955], [3.239, 4.946, 5.418], [9.752, 10.13, 7.453], [7.586, 10.213, 0.707]], "P": [[0.747, 2.422, 6.763], [8.435, 7.608, 2.863]], "Si": [[0.485, 9.225, 10.776], [7.11, 4.864, 7.019], [9.16, 9.756, 8.925], [5.067, 0.176, 3.391], [7.464, 1.9, 6.655], [7.14, 2.394, 3.52], [5.242, 11.048, 6.383], [2.072, 7.792, 3.048], [10.048, 0.343, 6.687], [9.625, 1.721, 1.571], [10.852, 11.014, 3.695], [0.252, 6.183, 10.14], [6.576, 9.367, 1.593], [1.777, 4.688, 8.272], [4.145, 4.387, 6.584], [7.981, 4.803, 2.293], [8.768, 6.8, 5.8], [7.321, 7.489, 8.117], [10.783, 4.495, 1.427], [3.311, 9.86, 10.227], [7.737, 0.265, 10.868]]}}, "structure_relaxed_by_dft": {"cubic_cell_side_angstrom": 11.182, "positions_angstrom": {"B": [[4.156, 3.302, 0.432], [2.462, 10.561, 3.571], [3.441, 7.669, 0.67], [10.949, 6.243, 7.495], [4.971, 1.013, 10.777], [3.428, 1.8, 6.328], [4.925, 8.856, 8.209], [2.412, 4.398, 2.028], [10.789, 8.69, 2.286], [2.949, 5.484, 4.229], [5.58, 7.025, 0.08], [6.392, 4.78, 0.216]], "O": [[8.936, 7.374, 4.283], [5.766, 1.621, 3.101], [8.896, 1.353, 7.116], [6.031, 8.162, 0.705], [0.829, 7.655, 10.459], [10.106, 0.183, 5.087], [4.384, 2.772, 6.411], [8.383, 8.328, 8.978], [4.248, 6.814, 11.129], [7.042, 4.018, 3.363], [10.216, 6.77, 6.471], [4.38, 11.057, 10.29], [9.574, 4.821, 2.513], [3.427, 8.998, 0.401], [7.41, 8.768, 2.886], [0.209, 9.37, 1.16], [8.998, 1.091, 0.212], [1.48, 5.186, 9.771], [1.153, 3.157, 8.078], [10.987, 3.115, 5.889], [2.752, 7.161, 1.704], [7.695, 7.775, 6.555], [0.987, 5.67, 7.235], [3.351, 4.623, 7.984], [10.614, 5.529, 0.183], [2.741, 9.238, 3.359], [0.489, 7.759, 2.916], [7.45, 5.857, 8.272], [9.531, 7.817, 1.863], [2.525, 6.77, 4.221], [2.128, 2.157, 6.047], [7.532, 4.296, 0.83], [10.613, 0.885, 2.488], [7.276, 3.312, 7.422], [6.338, 0.815, 7.079], [1.707, 10.149, 10.185], [7.436, 2.085, 5.063], [8.107, 5.312, 5.803], [5.246, 4.078, 0.202], [1.246, 10.995, 3.973], [5.581, 5.108, 6.587], [0.281, 0.996, 7.235], [5.249, 9.607, 7.122], [5.457, 10.319, 2.217], [5.6, 10.799, 4.819], [10.493, 6.309, 8.795], [8.333, 1.997, 2.538], [5.813, 7.881, 8.586], [6.341, 1.126, 10.83], [10.227, 9.605, 3.232], [8.083, 10.887, 9.382], [2.996, 3.771, 0.973], [3.163, 4.704, 3.124], [6.485, 6.065, 10.929], [1.059, 4.642, 2.066], [3.758, 0.496, 6.48], [3.461, 0.324, 3.43], [10.444, 2.988, 1.008], [4.13, 1.997, 0.01], [3.758, 9.027, 8.896], [7.546, 6.392, 2.481], [10.357, 9.683, 9.967], [3.247, 4.95, 5.434], [9.756, 10.119, 7.454], [7.586, 10.21, 0.692]], "P": [[0.754, 2.415, 6.743], [8.425, 7.607, 2.861]], "Si": [[0.481, 9.225, 10.777], [7.118, 4.858, 7.026], [9.155, 9.751, 8.926], [5.068, 0.176, 3.392], [7.469, 1.896, 6.66], [7.132, 2.4, 3.527], [5.254, 11.024, 6.386], [2.07, 7.785, 3.049], [10.049, 0.334, 6.68], [9.607, 1.725, 1.566], [10.839, 11.004, 3.685], [0.242, 6.187, 10.142], [6.575, 9.368, 1.583], [1.768, 4.68, 8.27], [4.154, 4.382, 6.591], [7.974, 4.807, 2.299], [8.762, 6.802, 5.799], [7.32, 7.478, 8.129], [10.773, 4.506, 1.433], [3.303, 9.854, 10.216], [7.727, 0.271, 10.852]]}}, "run_times": ["melt and quench on the learned potential PET-MAD-S 1.6 (with VASP's single points, to correct its pressure), 6 runs (100 atoms): 6,182 to 6,832 s each on 4 vCPUs (AMD EPYC).", "r²SCAN+rVV10 relaxation in VASP, 6 runs (100 atoms): 322 to 499 s each on 16 vCPUs (AMD EPYC).", "r²SCAN response to a field in VASP, 4 runs (100 atoms): 1,145 to 1,957 s each on 16 vCPUs (AMD EPYC).", "r²SCAN+rVV10 force constants in VASP, 4 runs (100 atoms): 350 to 1,058 s each on 16 vCPUs (AMD EPYC, Intel Xeon).", "r²SCAN+rVV10 elastic constants in VASP, 5 runs (100 atoms): 1,017 to 1,250 s each on 16 vCPUs (AMD EPYC).", "HSE06 levels in VASP, 4 runs (100 atoms): 109 to 164 s each on 16 vCPUs (AMD EPYC, Intel Xeon).", "r²SCAN optical spectrum in VASP, 4 runs (100 atoms): 325 to 1,062 s each on 16 vCPUs (AMD EPYC, Intel Xeon).", "r²SCAN response to a field in VASP (again, by damped steps, as the Born charges had missed their sum rule), 3 runs (100 atoms): 1,263 to 2,588 s each on 16 vCPUs (AMD EPYC, Intel Xeon).", "r²SCAN+rVV10 elastic constants in VASP, with no result: 1,216 s on 16 vCPUs (AMD EPYC)."]}